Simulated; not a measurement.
{"formula": "MoF5", "space_group": "C2/m", "property": "relaxed structure and formation energy", "method": {"name": "r²SCAN+U+rVV10 (U = 2.7 eV on Mo)", "program": "dft", "known_error": "On oxides and halides with a U in our tests, it missed measured formation enthalpies by 0.03 eV per atom and volumes by 2% on average; but in 131 F-rich crystals, r²SCAN+rVV10, mostly without a U, made every volume smaller than the measured one, by 6% on average. Its competing phases and elements may have used any of our builds. Put on one zero, their energies agreed within 0.13 meV per atom in nine of ten, but about one magnetic run in fifty ended in another state."}, "notes": ["A learned potential took the relaxation's first steps, and DFT finished it. No distortion of lower symmetry was looked for, except any that an order of spins or orbitals brings, so the crystal may be unstable against one.", "The hull is built from a list of measured and predicted phases of these elements, in the same method. Most of those were relaxed by a learned potential and then loosely by DFT, which in a few left the potential's cell as it was.", "The energies of the metals with a U, and of O₂, F₂ and Cl₂, each have a shift that is fitted to measured formation enthalpies.", "In our tests on fluorides of Cr and Co, the method favoured the metal's higher valence by about 0.2 eV per metal atom, which bears on the energy above the hull.", "A label such as Mo1 counts that element's sites, in the structure's order.", "The formation energy is relative to Mo's fitted energy and F₂'s fitted energy.", "Another structure of this formula may hold other molecules, as an isomer does, and then isn't a form of the same compound.", "r²SCAN+U+rVV10 can choose the wrong magnetic order, or give one to a crystal that really has none.", "A U can give moments to a compound with one d electron that really has none, as it does the metal SrVO₃, and VO₂, whose ions really pair."], "caution": "Some of these results are doubtful; see the notes after them.", "structure": {"cell": {"a": 9.359, "b": 14.082, "c": 4.917, "beta": 98.99}, "sites": [["Mo", "4g", 0, 0.207, 0], ["Mo", "4i", 0.2605, 0, 0.7447], ["F", "4i", 0.1286, 0, 0.4309], ["F", "4i", 0.3427, 0, 0.1045], ["F", "8j", 0.1118, 0.1879, 0.332], ["F", "8j", 0.118, 0.2967, 0.8776], ["F", "8j", 0.1275, 0.1025, 0.8697], ["F", "8j", 0.1249, 0.4058, 0.3631]], "relaxed_in": "r²SCAN+U+rVV10 (U = 2.7 eV on Mo)", "before_relaxation": {"source": "a calculated one from the Materials Project", "space_group": "C2/m", "cell": {"a": 9.505, "b": 14.109, "c": 5.052, "beta": 96.62}, "sites": [["Mo", "4g", 0, 0.2069, 0], ["Mo", "4i", 0.2596, 0, 0.7422], ["F", "4i", 0.1328, 0, 0.4434], ["F", "4i", 0.3372, 0, 0.0886], ["F", "8j", 0.1055, 0.1878, 0.3192], ["F", "8j", 0.1186, 0.2966, 0.8807], ["F", "8j", 0.1272, 0.1024, 0.8696], ["F", "8j", 0.1272, 0.4053, 0.3667]]}}, "values": {"formation_energy_eV_per_atom": -2.616, "energy_above_hull_meV_per_atom": 0, "band_gap_eV": 1.82, "gap_is_direct": true, "least_direct_gap_eV": 1.82, "density_g_per_cm3": 3.96, "volume_Å3_per_atom": 13.34, "magnetic_order": "ferrimagnetic", "kind_of_order_is_decided_in_this_method": true, "net_moment_μB_per_formula_unit": 0.0, "dimensions_of_bonding": 0, "is_polar": false, "nearest_neighbours_Å": {"Mo–F": 1.82}, "neighbours": {"Mo1": "6 F (2 at 1.82, 2 at 1.84 and 2 at 2.06 Å) [MoF₆ octahedron, uneven bonds, angles 84 to 96°]", "Mo2": "6 F (2 at 1.82, 2 at 1.84 and 2 at 2.06 Å) [MoF₆ octahedron, uneven bonds, angles 84 to 96°]", "F1, F2, F3, F4 and F6": "1 Mo at 1.82 to 1.84 Å", "F5": "2 Mo at 2.06 Å (178° apart)"}, "lowest_mixture_of_other_formulas": [{"formula": "MoF6", "space_group": "Pnma", "share_of_atoms": 0.778, "formation_energy_eV_per_atom": -2.56, "structure_is_from": "the Materials Project"}, {"formula": "MoF3", "space_group": "R-3c", "share_of_atoms": 0.222, "formation_energy_eV_per_atom": -2.793, "structure_is_from": "the Materials Project"}], "energy_above_that_mixture_meV_per_atom": -5}, "measured": ["Measured: density 3.44 g/cm³ (monoclinic).", "Measured: density 3.5 g/cm³ (monoclinic, 298 K).", "Measured: formation enthalpy -1387 kJ/mol (alkaline hydrolysis calorimetry).", "Measured: formation enthalpy -1385 kJ/mol.", "Measured: formation enthalpy -2.3966 eV/atom (monoclinic, 298 K).", "Measured: volume 14.65 Å³/atom (diffraction)."], "notes_on_the_results": {"notes": ["Some of its opposed spins lie within one molecule or ion, so they may only be paired there, with no long-range order.", "Through its 6 F, each Mo shares corners with 2 Mo (Mo–F–Mo 178°).", "The strongest bonds, judged by their lengths, form separate Mo₄F₂₀ groups, and the shortest contact between those is F–F at 2.60 Å.", "Another structure of this formula, one built by analogy with a form of CrF₅, in space group Pbcm, lies 10 meV per atom above the crystal.", "The relaxed crystal is itself among the listed phases, one from the Materials Project, and the Materials Project or the COD lists a sample in its space group.", "Its opposed Mo moments are equal, as in an antiferromagnet, and it counts as ferrimagnetic only because no symmetry relates their sites.", "Occupations of the d shells' natural orbitals, out of 1 for each spin, with U = 2.7 eV on Mo: Mo1, majority 0.97, 0.35, 0.31, 0.29 × 2 and minority 0.32, 0.31, 0.26 × 2, 0.21; Mo2, majority 0.97, 0.35, 0.31, 0.29 × 2 and minority 0.32, 0.31, 0.26 × 2, 0.21.", "The electrons with a U may settle in several states, and this is the lowest that a search found in this cell.", "The band gap is direct, at the zone-boundary point k = (0.5, 0.5, −0.5). Both edges of the gap belong to the spin of the negative moments. The valence bands are as high at the zone-boundary point k = (0, 1, 0), to within 0.01 eV. Here k is in the reciprocal axes of the conventional cell.", "The gap in r²SCAN+U+rVV10 may be too narrow, but a U on Mo or W can also open a gap in a crystal that is really a metal."]}, "run_times": {"relaxation_and_ground_state": ["r²SCAN+U+rVV10 single point, 2 runs (24 atoms, 36 k-points, spin-polarised): 7 s each on 16 vCPUs (AMD EPYC).", "r²SCAN+U+rVV10 search for the lowest filling of the orbitals, 2 runs (24 atoms, 9 k-points, spin-polarised, light settings): 23 s to 2.8 min each on 4 vCPUs (AMD EPYC).", "r²SCAN+U+rVV10 relaxation, 2 runs (24 atoms, spin-polarised): 18 s (128 k-points, 2 steps) and 21 s (36 k-points, 9 steps) on 16 vCPUs (AMD EPYC).", "r²SCAN+U+rVV10 single point, 3 runs (24 atoms, light settings): from 12 s (36 k-points) to 16 s (16 k-points, spin-polarised) on 4 vCPUs (AMD EPYC), summing to 41 s.", "r²SCAN+U+rVV10 single point, 25 runs (spin-polarised, light settings): from 9 s (24 atoms, 36 k-points) to 23 s (48 atoms, 24 k-points) on 16 vCPUs (AMD EPYC), summing to 6.1 min.", "r²SCAN+U+rVV10 relaxation, 4 runs (spin-polarised): from 21 s (24 atoms, 36 k-points, 7 steps) to 58 s (48 atoms, 4×4×4 k-mesh, 2 steps) on 16 vCPUs (AMD EPYC), summing to 2.3 min.", "r²SCAN+U+rVV10 single point with band energies, 2 runs (24 atoms, 128 k-points, spin-polarised): 29 s (bands at 62 k-points) and 35 s (bands at 90 k-points) on 16 vCPUs (AMD EPYC).", "Together these used 3.0 vCPU-hours."]}}